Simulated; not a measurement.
{"formula": "(NO)(SO3Cl)", "space_group": "P2_1/c", "property": "relaxed structure and formation energy", "method": {"name": "r²SCAN+rVV10", "program": "dft", "known_error": "On crystals of molecules or chains in our tests, it missed measured formation enthalpies by 0.07 eV per atom and volumes by 3% on average. Its competing phases and elements may have used any of our builds. Put on one zero, their energies agreed within 0.13 meV per atom in nine of ten, but about one magnetic run in fifty ended in another state."}, "notes": ["The hull is built from a list of measured and predicted phases of these elements, in the same method. Most of those were relaxed by a learned potential and then loosely by DFT, which in a few left the potential's cell as it was.", "The cohesive energy is relative to free atoms, and not to free molecules.", "A label such as O1 counts that element's sites, in the structure's order.", "In a crystal of molecules, the gap in r²SCAN+rVV10 was typically 35 to 45% narrower than by G₀W₀ in our tests."], "caution": "Some of these results are doubtful; see the notes after them.", "values": {"formation_energy_eV_per_atom": -0.731, "energy_above_hull_meV_per_atom": 33, "cohesive_energy_eV_per_atom": 3.67, "band_gap_eV": 2.22, "gap_is_direct": true, "least_direct_gap_eV": 2.22, "density_g_per_cm3": 2.28, "volume_Å3_per_atom": 15.14, "magnetic_order": "none", "dimensions_of_bonding": 0, "is_polar": false, "nearest_neighbours_Å": {"N–O": 1.08, "S–O": 1.44, "S–Cl": 2.12}, "neighbours": {"N": "1 O at 1.08 Å", "S": "3 O (2 at 1.44 and 1 at 1.46 Å) and 1 Cl at 2.12 Å", "Cl": "1 S at 2.12 Å", "O1, O3 and O4": "1 S at 1.44 to 1.46 Å", "O2": "1 N at 1.08 Å"}, "lowest_mixture_of_other_formulas": [{"formula": "(NO2)2(S3O10)", "space_group": "Cc", "share_of_atoms": 0.543, "formation_energy_eV_per_atom": -0.856, "structure_is_from": "the Materials Project"}, {"formula": "SO3", "space_group": "P2_1/c", "share_of_atoms": 0.229, "formation_energy_eV_per_atom": -1.164, "structure_is_from": "the Materials Project"}, {"formula": "Cl2", "space_group": "Cmce", "share_of_atoms": 0.143, "formation_energy_eV_per_atom": -0.207, "structure_is_from": "the Materials Project"}, {"formula": "N2", "space_group": "P4_2/mnm", "share_of_atoms": 0.086, "formation_energy_eV_per_atom": -0.047, "structure_is_from": "the Materials Project"}], "energy_above_that_mixture_meV_per_atom": 33}, "structure": {"cell": {"a": 9.487, "b": 6.752, "c": 7.32, "beta": 115.28}, "sites": [["N", "4e", 0.2391, 0.0843, 0.2944], ["S", "4e", 0.2171, 0.5542, 0.2183], ["Cl", "4e", 0.4054, 0.7531, 0.3579], ["O", "4e", 0.0949, 0.682, 0.0843], ["O", "4e", 0.1176, 0.0506, 0.2014], ["O", "4e", 0.196, 0.0325, 0.8846], ["O", "4e", 0.2793, 0.0864, 0.6199]], "relaxed_in": "r²SCAN+rVV10", "before_relaxation": {"source": "a calculated one from the Materials Project", "space_group": "P2_1/c", "cell": {"a": 9.592, "b": 6.805, "c": 8, "beta": 108.74}, "sites": [["N", "4e", 0.2403, 0.1286, 0.2578], ["S", "4e", 0.2173, 0.5633, 0.2002], ["Cl", "4e", 0.4019, 0.7456, 0.3099], ["O", "4e", 0.0991, 0.7019, 0.1248], ["O", "4e", 0.1304, 0.0747, 0.175], ["O", "4e", 0.2039, 0.0499, 0.8506], ["O", "4e", 0.2601, 0.0613, 0.5757]]}}, "notes_on_the_results": {"notes": ["DFT reaches this structure both by itself and after a learned potential has taken the relaxation's first steps. No distortion of lower symmetry was looked for, except any that an order of spins or orbitals brings, so the crystal may be unstable against one.", "The crystal's relaxation moved far from the starting structure.", "The strongest bonds, judged by their lengths, form separate SO₃Cl and NO groups, and the shortest contact between those is N–O at 2.25 Å.", "The formation energy is relative to N₂ molecules, orthorhombic S₈, Cl₂ molecules and O₂ molecules.", "Learned potentials relaxed some other structures of this formula and put them higher, and DFT didn't calculate them, so one may still be lower.", "No moments survive from a start with parallel spins.", "The band gap is direct, at a point near k = (0.32, 0.28, −0.03). The valence bands are as high at a point near k = (0.24, 0.06, −0.03), to within 0.01 eV. The conduction bands are as low at the zone-boundary point k = (0.5, 0.5, 0), to within 0.01 eV. Here k is in the reciprocal axes of the conventional cell."]}, "run_times": {"relaxation_and_ground_state": ["r²SCAN+rVV10 single point, 2 runs (28 atoms, 24 k-points, spin-polarised): 9 to 11 s each on 16 vCPUs (AMD EPYC).", "r²SCAN+rVV10 relaxation, 5 runs (28 atoms): from 7 s (24 k-points, 2 steps) to 34 s (24 k-points, 19 steps) on 16 vCPUs (AMD EPYC), summing to 93 s.", "r²SCAN+rVV10 single point with band energies, 3 runs (28 atoms, 24 k-points): from 7 s (bands at 8 k-points) to 15 s (bands at 77 k-points) on 16 vCPUs (AMD EPYC), summing to 35 s.", "Together these used 39 vCPU-minutes."]}}